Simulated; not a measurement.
{"formula": "Ca2TeSe", "space_group": "R-3m", "property": "lattice thermal conductivity", "of": {"temperature_K": 300}, "method": {"name": "the phonons' Boltzmann equation with three-phonon, four-phonon and isotope scattering, and wave-like tunnelling between branches, on forces from r²SCAN+rVV10", "program": "The DFT code, phono3py 4.13 and FourPhonon 1.3, with our own scripts for the force constants", "known_error": "In our test of r²SCAN near 300 K on 44 crystals that are bonded in three dimensions, it lay typically 13% above single crystals' measured values and 50% above polycrystals', and one in ten was off by a factor of 2."}, "notes": ["Te and Se are ordered here on sites with like surroundings, over which a real sample may mix them at random. The conductivity is the ordered model's. Scattering by disorder is left out, so the disordered alloy's may be several times lower, above all where it mixes unlike masses.", "The conductivity is a mean over directions, for the perfect lattice as it is at 0 K, whether or not that survives to this temperature.", "The force constants were fitted to the forces in 108 randomly displaced supercells, with Born charges found by perturbation theory with r²SCAN.", "The strongest bonds set the cubic forces' share, which says little of a loosely held atom.", "The carriers' medians are weighted by the heat that each mode carries, and that of the free path needn't be the product of the other two. These medians follow whichever modes still carry the heat, so more scattering can raise them.", "Branches are counted from the lowest at each wavevector.", "The phonons' mesh has 3,249 wavevectors, and a listed mode's share of the heat is that of all its equivalent wavevectors together. The modes nearest Γ also stand for the longer waves that the mesh misses, so their shares, and those of the lowest frequencies, depend on the mesh.", "Tunnelling between branches is in the conductivity, and is left out of the shares of the heat and of the medians.", "The grains' walls are taken to scatter every phonon. The values by axis within one grain include tunnelling.", "Wavevectors q are in the reciprocal axes of the conventional cell.", "The values leave out spin–orbit coupling.", "The remaining notes are on the crystal's structure and ground state.", "The gap in r²SCAN+rVV10 is typically 20 to 30% too narrow, by our tests.", "With spin–orbit coupling a gap in r²SCAN+rVV10 is usually too narrow, so it needn't be nearer the real one than the gap without."], "structure": {"cell": {"a": 4.328, "c": 21.281}, "sites": [["Ca", "6c", 0, 0, 0.2445], ["Te", "3a", 0, 0, 0], ["Se", "3b", 0, 0, 0.5]], "relaxed_in": "r²SCAN+rVV10", "starting_structure": "a calculated one from the Alexandria database"}, "values": {"conductivity_W_per_m_K": 6.8, "conductivity_by_axis_W_per_m_K": {"a": 6.6, "b": 6.6, "c": 7.1}, "isotopically_pure_conductivity_W_per_m_K": 7.2, "conductivity_in_100_nm_grains_W_per_m_K": 4.3, "conductivity_by_axis_within_one_100_nm_grain_W_per_m_K": {"a": 4.4, "b": 4.4, "c": 4.2}, "frequency_below_which_heat_is_carried_in_100_nm_grains_cm-1": {"50%": 73, "90%": 158}, "percent_of_heat_by_the_lowest_three_branches_in_100_nm_grains": 68, "lattice_thermal_diffusivity_mm2_per_s": 4.9, "isochoric_heat_capacity_MJ_per_m3_K": 1.38, "heat_carriers": {"median_free_path_nm": 34, "median_speed_km_per_s": 2.2, "median_lifetime_ps": 16, "percent_of_heat_capacity_that_carries_half_the_heat": 2.6}, "frequency_below_which_heat_is_carried_cm-1": {"50%": 56, "90%": 122}, "percent_of_heat_by_frequency_cm-1": {"0 to 20": 10, "20 to 40": 23, "40 to 60": 20, "60 to 80": 19, "80 to 100": 9, "100 to 120": 8, "120 to 140": 4, "140 to 160": 1, "160 to 180": 2, "over 180": 4}, "percent_of_heat_by_branch": {"1": 39, "2": 21, "3": 19, "4": 5, "5": 6, "6": 4, "7 to 12": 7}, "modes_that_carry_the_most_heat": [{"branch": 1, "at": "q = (1/19, 1/19, 0)", "equivalent_wavevectors": 6, "frequency_cm-1": 20, "speed_km_per_s": 2.4, "lifetime_ps": 420, "percent_of_heat": 3.2}, {"branch": 1, "at": "q = (1/19, 1/19, 2/3)", "equivalent_wavevectors": 12, "frequency_cm-1": 31, "speed_km_per_s": 2.2, "lifetime_ps": 240, "percent_of_heat": 2.7}, {"branch": 3, "at": "q = (0, 0, 1/3)", "equivalent_wavevectors": 2, "frequency_cm-1": 23, "speed_km_per_s": 4.3, "lifetime_ps": 170, "percent_of_heat": 2.3}, {"branch": 1, "at": "q = (0, 1/19, 1/3)", "equivalent_wavevectors": 6, "frequency_cm-1": 17, "speed_km_per_s": 2.5, "lifetime_ps": 210, "percent_of_heat": 2.1}, {"branch": 1, "at": "q = (1/19, 0, 1/3)", "equivalent_wavevectors": 6, "frequency_cm-1": 17, "speed_km_per_s": 2.5, "lifetime_ps": 190, "percent_of_heat": 1.8}, {"branch": 3, "at": "q = (1/19, 0, 0)", "equivalent_wavevectors": 6, "frequency_cm-1": 21, "speed_km_per_s": 4.7, "lifetime_ps": 41, "percent_of_heat": 1.5}, {"branch": 1, "at": "q = (2/19, 0, 1/3)", "equivalent_wavevectors": 6, "frequency_cm-1": 25, "speed_km_per_s": 2.3, "lifetime_ps": 230, "percent_of_heat": 1.4}, {"branch": 1, "at": "q = (2/19, 1/19, 1/3)", "equivalent_wavevectors": 12, "frequency_cm-1": 32, "speed_km_per_s": 2.2, "lifetime_ps": 130, "percent_of_heat": 1.4}], "heat_capacity_weighted_anharmonic_linewidth_percent_of_frequency": 1.2, "cubic_forces_at_classical_thermal_displacements_percent_of_harmonic": 19, "four_phonon_percent_of_heat_carrying_phonons_scattering": 9, "tunnelling_percent_of_conductivity": 1}, "ground_state": {"method": "r²SCAN+rVV10", "program": "dft", "energy_above_hull_meV_per_atom": 21, "magnetic_order": "none"}, "notes_on_the_results": {"notes": ["The conductivity would be 12% higher without four-phonon scattering, and 1% lower in the relaxation-time approximation.", "Our own correction for the longest sound waves, which phono3py's mesh samples poorly, gives 6% of the conductivity.", "By the fitted force constants, the lowest optical mode at Γ is 105 cm⁻¹, moving the atoms mostly perpendicular to c, with 53% of its kinetic energy on Se and 45% on Te; and the lowest mode of the waves that double the cell, at q = (0, 0, 3/2), is 62 cm⁻¹, moving the atoms mostly perpendicular to c, with 82% of its kinetic energy on Te and 18% on Ca. A mode can be low because its atoms are heavy, so these shares needn't show which atom is held most loosely.", "A separate calculation of its harmonic spectrum, by frozen waves, found no imaginary mode at its own wavevectors."]}, "run_times": {"this_property": ["Drawing of randomly displaced supercells: 1 s on 4 vCPUs (AMD EPYC).", "r²SCAN+rVV10 single point, 66 runs: from 7 s (24 atoms, 12 k-points) to 22 s (32 atoms, 18 k-points) on 16 vCPUs, summing to 12 min.", "r²SCAN+rVV10 single point, 46 runs: from 10 s (16 atoms, 18 k-points) to 27 s (28 atoms, 8 k-points) on 4 vCPUs (AMD EPYC), summing to 14 min.", "r²SCAN DFPT permittivity and Born charges with their ground state (4 atoms, 196 k-points, further k-points of its own for the field's response): 25 s on 4 vCPUs (AMD EPYC).", "phono3py and FourPhonon, phonon Boltzmann transport with three-phonon scattering and randomly sampled four-phonon processes, after a fit of force constants to given forces (4 atoms, 3,249 three-phonon q-points): 2.4 min on 16 vCPUs (AMD EPYC).", "Together these used 4.8 vCPU-hours."]}}